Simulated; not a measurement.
{"formula": "Sc3BC3", "space_group": "P4/mmm", "property": "relaxed structure and formation energy", "method": {"name": "r²SCAN", "program": "dft", "known_error": "On alloys and other crystals with few anions or none in our tests, it missed measured formation enthalpies by 0.05 eV per atom and volumes by 1.5% on average. Its competing phases and elements may have used any of our builds. Put on one zero, their energies agreed within 0.13 meV per atom in nine of ten, but about one magnetic run in fifty ended in another state."}, "notes": ["A learned potential took the relaxation's first steps, and DFT finished it. No distortion of lower symmetry was looked for, except any that an order of spins or orbitals brings, so the crystal may be unstable against one.", "The hull is built from a list of measured and predicted phases of these elements, in the same method. Most of those were relaxed by a learned potential and then loosely by DFT, which in a few left the potential's cell as it was.", "In our tests the cohesive energies of 22 transition metals missed by 0.4 eV per atom on average, and a compound carries its elements' errors in proportion.", "The states at the Fermi level are averaged over about 0.1 eV.", "A label such as Sc1 counts that element's sites, in the structure's order.", "The formation energy is relative to hcp Sc (ferromagnetic in r²SCAN, unlike the real metal; the moments lower that metal by about 40 meV per Sc atom), α-rhombohedral B and graphite.", "Our list of phases has no other structure of this formula, so none was compared."], "values": {"formation_energy_eV_per_atom": -0.679, "energy_above_hull_meV_per_atom": 0, "cohesive_energy_eV_per_atom": 6.55, "band_gap_eV": 0.0, "states_at_fermi_level_per_eV_per_atom": 0.28, "unenhanced_sommerfeld_coefficient_mJ_per_K2_per_mol_of_atoms": 0.66, "density_g_per_cm3": 3.5, "volume_Å3_per_atom": 12.33, "magnetic_order": "none", "dimensions_of_bonding": 3, "is_polar": false, "nearest_neighbours_Å": {"B–C": 1.45, "Sc–C": 2.17}, "neighbours": {"Sc1": "6 C (4 at 2.36 and 2 at 2.42 Å) and 12 Sc (8 at 3.21 and 4 at 3.34 Å) [ScC₆ octahedron]", "Sc2": "5 C (1 at 2.17 and 4 at 2.37 Å), 4 B at 2.91 Å and 9 Sc (4 at 3.21, 4 at 3.34 and 1 at 3.40 Å)", "B": "2 C at 1.45 Å (180° apart)", "C1": "6 Sc (2 at 2.17 and 4 at 2.36 Å)", "C2": "1 B at 1.45 Å and 5 Sc (4 at 2.37 and 1 at 2.42 Å)"}, "lowest_mixture_of_other_formulas": [{"formula": "Sc2BC2", "space_group": "I4/mmm", "share_of_atoms": 0.714, "formation_energy_eV_per_atom": -0.705, "structure_is_from": "the Materials Project"}, {"formula": "Sc15C19", "space_group": "P4/mnc", "share_of_atoms": 0.157, "formation_energy_eV_per_atom": -0.563, "structure_is_from": "the Materials Project"}, {"formula": "Sc4C3", "space_group": "I-43d", "share_of_atoms": 0.129, "formation_energy_eV_per_atom": -0.641, "structure_is_from": "the Materials Project"}], "energy_above_that_mixture_meV_per_atom": -5}, "structure": {"cell": {"a": 3.339, "c": 7.74}, "sites": [["Sc", "1a", 0, 0, 0], ["Sc", "2h", 0.5, 0.5, 0.2806], ["B", "1b", 0, 0, 0.5], ["C", "1c", 0.5, 0.5, 0], ["C", "2g", 0, 0, 0.3123]], "relaxed_in": "r²SCAN", "before_relaxation": {"source": "a calculated one, made by putting other elements into a structure from the Materials Project or the Crystallography Open Database and relaxing it with the learned potential PET-OMat", "space_group": "P4/mmm", "cell": {"a": 3.338, "c": 7.743}, "sites": [["Sc", "1a", 0, 0, 0], ["Sc", "2h", 0.5, 0.5, 0.2826], ["B", "1b", 0, 0, 0.5], ["C", "1c", 0.5, 0.5, 0], ["C", "2g", 0, 0, 0.3109]]}}, "notes_on_the_results": {"notes": ["Through its 6 C, Sc1 shares edges with 12 Sc, and corners with 4 Sc (Sc–C–Sc 180°). Through its 5 C, Sc2 shares edges with 8 Sc, and corners with 5 Sc (Sc–C–Sc 168 to 180°). That count leaves out B.", "No lower state came from starting with parallel spins.", "Its electrons could fill whole bands, but these overlap the next by at least 0.71 eV."]}, "run_times": {"relaxation_and_ground_state": ["The learned potential PET-MAD, first guess at the structure, which DFT may not use (7 atoms): 13 s on 4 vCPUs (Intel Xeon).", "r²SCAN single point, 5 runs (7 atoms): from 4 s (100 k-points, spin-polarised) to 8 s (384 k-points, light settings) on 4 vCPUs, summing to 28 s.", "r²SCAN relaxation (7 atoms, 432 k-points, 5 steps): 7 s on 4 vCPUs (Intel Xeon 6975P-C).", "r²SCAN single point with band energies (7 atoms, 576 k-points, bands at 228 k-points): 8 s on 4 vCPUs (Intel Xeon 6975P-C).", "Together these used 3.7 vCPU-minutes."]}}